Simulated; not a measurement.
{"formula": "Ba3LaCd4", "space_group": "P4/mmm", "property": "Bader charges", "method": {"name": "r²SCAN, with Bader's analysis of the density", "program": "our DFT code", "known_error": "In our tests on over 100 crystals, our DFT code's and VASP's mean charges of an element differed by 0.01 e in the median, and by about 0.3 e at most, in perchlorates, where our DFT code's match a calculation with all the electrons."}, "notes": ["Sites are numbered by element in the order of the structure's list, and are given only where an element's atoms differ by 0.05 e or more.", "A Bader charge is not an oxidation state: in a salt it's usually smaller, and in an alloy it also counts how the atoms share the space.", "Our own script averages the atoms' charges, and gives any maximum of the density on a bond between two like atoms of a non-metal or metalloid to those atoms.", "Electrons between the atoms, as in an electride, count as an atom's unless the density has a maximum there."], "caution": "The crystal's structure or ground state is in some doubt; see the notes after the results.", "values": {"mean_charges_e": {"Ba": 1.07, "La": 1.18, "Cd": -1.1}, "charges_of_unlike_sites_e": {"Cd1": -1.07, "Cd2": -1.13}, "mean_basin_volumes_Å3": {"Ba": 32.0, "La": 28.1, "Cd": 40.6}}, "structure": {"cell": {"a": 4.141, "c": 16.711}, "sites": [["Ba", "1a", 0, 0, 0], ["Ba", "2g", 0, 0, 0.2593], ["La", "1b", 0, 0, 0.5], ["Cd", "2h", 0.5, 0.5, 0.1277], ["Cd", "2h", 0.5, 0.5, 0.3966]], "relaxed_in": "r²SCAN", "starting_structure": "a calculated one from the Alexandria database"}, "ground_state": {"method": "r²SCAN", "program": "our DFT code", "energy_above_hull_meV_per_atom": 5, "magnetic_order": "ferromagnetic", "kind_of_order_is_decided_in_this_method": false}, "notes_on_the_results": {"notes": ["The remaining notes are on the crystal's structure and ground state.", "The magnetic order is undecided, since a rougher run with opposed spins, which are slight within the atomic spheres, ended near or below parallel spins and wasn't followed up. DFT often gives a metal weak moments that the real one lacks, so this one's may not be real."]}, "run_times": {"this_property": ["Our DFT code, r²SCAN single point with Bader charges, 2 runs (8 atoms, 288 k-points, spin-polarised): 49 to 63 s each on 4 vCPUs (AMD EPYC)."]}}